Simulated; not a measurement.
{"step": "Co(CO)3(NO)* → Co(CO)2(NO)* + CO*", "covered_by": "H*, 15 in the cell, or 12.8 a nm²", "face": "CoSi(100)", "about": "Part of a network of reactions for the thermal atomic layer deposition of CoSi on itself. The slab was cut from the crystal at rev-vdW-DF2's lattice (a = 4.419 Å), and is 7.5 Å thick, with its lowest 50% of atoms held and Co and Si outermost. In rev-vdW-DF2 it had the lowest surface energy, by only 1 to 3%, of 29 endings of 6 low-index faces that aren't polar, each in its smallest cell, at chemical potentials midway between those of the film's equilibria with its two neighbouring solids. In rev-vdW-DF2's tests of this slab with Cl, CO and an adatom, a finer k-mesh than the energies' moved an energy of adsorption by up to 0.008 eV (0.5%), a wider cell (where the site was the same) by 0.005 eV (0.3%), and more held layers by 0.01 eV (0.7%), where the percentages are of those energies' mean size. The clean slab has no moment in rev-vdW-DF2, but r²SCAN+rVV10 has a magnetic state that is 20 meV an atom lower, which isn't used.", "method": "Plane-wave PAW DFT in our DFT code. rev-vdW-DF2 made the structures and vibrations, from starts that learned potentials proposed, and r²SCAN+rVV10, optB88-vdW and RPBE are single points on those structures. optB88-vdW is close kin to rev-vdW-DF2, so their agreement shows little. RPBE has no dispersion, so it binds large fragments too weakly, to the slab and to each other. A star marks what is adsorbed. Energies are electronic, with no zero-point energy unless they say so. PET-MAD ran with D3 dispersion. The slab is Co48Si48, with its lowest 48 atoms held, in a cell of 1.17 nm² by 25 Å, with a dipole correction. Its k-mesh is 2×2 shifted for structures and 3×3 for energies, which are extrapolated from a Gaussian smearing of 0.2 eV. Each energy had a search for lower electronic states. rev-vdW-DF2's also tested for a magnet, and the other methods have spin only where it found one. In a bond or a structure the slab's atoms are marked (s) and the layer's (l), and z is from the slab's highest atom under the layer alone. Atoms count as bonded within 1.22 times the sum of their covalent radii plus 0.1 Å, and hollows of different stacking aren't told apart. Wavenumbers are with the slab held still, so by the reduced mass the stretch of a bond to one of its atoms is too low, by up to about half where that atom is much the lighter. The layer is held still too, so the stretch of a heavy atom's bond to one of its light atoms can be several times too low. The layer's copies are spectators, and whatever the equation names is added to them. Every structure has that same count, which stay whole on the slab but are arranged anew, and its energy is taken against the layer alone, as its own search arranged it, which needn't be the lowest way. What is added can squeeze the spectators into the rest of a small cell, which can cost more than on a wide face at this coverage. Only a metal atom that is added, bare or in a complex, may bond to spectators, and not if one of its ligands is their like. Any other bond to one counts as another species, and so as another step. Whether such a layer would form, or last at a process's temperature, isn't tested here. Each reactant and product is at its lowest found, in a cell of its own with the whole layer. But Co(CO)3(NO)* was sought by landing the free molecule, so a lower form may lie behind a barrier. A path may pass through such a form, and the values still count from the given one.", "the_layer_alone_in_rev-vdW-DF2": {"copies_by_their_bonds": {"H to 1 Co and 1 Si": 12, "H to 1 Co": 3}}, "search": "The learned potential PET-MAD began 18 scans and 40 guesses with the bonds half made, tried tops in 64 further arrangements of the spectators, and refined the lowest. DFT tried 4 of its lowest paths, and a lower one may exist. Moves between sites, of the spectators too, are taken to be faster than the step.", "known_errors": ["Against 15 barriers of small molecules on Ru, Rh, Ir and NiAl, derived from measurements (three are those of functionals that match molecular beams, one of them RPBE), the mean absolute error was 0.41 eV (46% of the mean size) in rev-vdW-DF2, 0.50 (55%) in r²SCAN+rVV10, 0.35 (39%) in optB88-vdW and 0.16 (18%) in RPBE. On average rev-vdW-DF2 put the 7 from the gas 0.56 eV (77%) too low, the 5 splittings on the surface 0.29 eV (31%) too low and the 3 recombinations 0.28 eV (22%) too high. In rev-vdW-DF2, 29 differences between them of over 0.2 eV (0.87 on average) were 58% off, and 86% had the right sign. So rev-vdW-DF2 missed our pass mark (0.2 eV and 25%, with differences under 50% off and 85% right in sign). RPBE met it. Trends between faces are barely tested. No measured case had a halogen, a precursor or a large ligand, or was on Mo or a silicide.", "In all 26 whole reactions that were checked against tabulated enthalpies (of metal halides, carbonyls and RuO₄), all four methods put the way from the gaseous precursor to the film too far uphill, by a mean 1.6 to 1.9 eV a molecule (47% to 57% of the mean size). Their spread doesn't show this error, and how it's shared among the steps is unknown.", "That check is of clean faces. Among spectators only two values were checked, water's binding among O on Ru and CO's barrier to burning among O on Rh (with 0.44 of a layer, against the measured 0.5), and the mean absolute error was 0.18 eV (20% of the mean size) in rev-vdW-DF2, 0.33 (37%) in r²SCAN+rVV10, 0.18 (21%) in optB88-vdW and 0.27 (30%) in RPBE. These are too few for a pass.", "A lower arrangement may exist. A fragment that is no step's reactant has seldom had such a start.", "Of 161 random states and tops on covered faces, a search twice as long from another seed found one lower by over 0.1 eV for 29 (18%), by 1.12 eV at most, and only a higher one for 25. It found one for 1 of the 2 that had none.", "In 14 random cases with no spin in the narrower cells, VASP's r²SCAN+rVV10 gave the saddles' heights over their two ends within 0.008 eV of this program's on average (1.0% of their mean size), and 0.04 eV at worst."], "outcome": "On the lowest proposed path DFT found no saddle, and its start relaxed straight to the products. The top is no stationary point: DFT relaxed it with its reacting coordinates held where PET-MAD's path was highest, and with springs on any other bond within the adsorbate that was about to part.", "top_above_the_reactants_eV": {"covered": {"r²SCAN+rVV10": 0.24, "optB88-vdW": 0.35, "RPBE": 0.23}}, "top_above_the_free_molecule_eV": {"covered": {"r²SCAN+rVV10": -0.86, "optB88-vdW": -0.3, "RPBE": 1.53, "signs": "differ, but only by RPBE's"}}, "entrance": "PET-MAD pressed the molecule through the layer onto the slab and lifted it off in several ways, and DFT relaxed only the highest point of the lowest one or two, with the height of its centre held and springs that keep its bonds from stretching far, which can raise it. A point whose layer then moved by over 0.8 Å is passed over, so the easiest way in may be lower. It lay 3.0 Å from the slab, and at 0.56 eV against the free molecule in rev-vdW-DF2. It was still 1.1 Å above the layer there, so that energy probably comes from bending the molecule or rearranging the layer, which weren't told apart. It may be a real cost of getting ready to bind, or may be the search's. In rev-vdW-DF2 it takes 1.1 eV/Å to hold it there, so it's on a steep slope, and the top lies elsewhere. The layer moved by up to 0.6 Å in that relaxation, so a point further in may lie higher.", "rates": {"about": "By transition-state theory, at kT/h over the highest in free energy of the top and the two sides, with no tunnelling, diffusion or count of equivalent paths. Where two fragments meet, a constant is per site, and is to be multiplied by both coverages. The adsorbate's atoms vibrate harmonically on a rigid slab, with imaginary modes and those under 50 cm⁻¹ raised to that, which understates the entropy of what is loosely bound. They leave out the layer's own vibrations and the entropy of its arrangements. The products apart have no energy here, so no rise to them is counted.", "°C": [200, 300, 400], "forward": {"rev-vdW-DF2_zero_point_change_to_the_top_eV": -0.02, "rev-vdW-DF2_prefactor_over_the_top_at_300_°C_per_s": "2.2e+12", "log10_rate_constant_per_s": {"rev-vdW-DF2": [9.8, 10.2, 10.6], "r²SCAN+rVV10": [10.0, 10.4, 10.7], "optB88-vdW": [8.8, 9.4, 9.9], "RPBE": [10.1, 10.5, 10.8], "range": [1.3, 1.1, 0.9], "range_without_RPBE": [1.2, 1.0, 0.8]}}, "from_the_gas": {"about": "Of an ideal gas that is trapped at every collision, and then either leaves or takes this step, on 15 sites a nm². It assumes a free way to where the path begins, which may be a ready hole in the layer, so the real chance may be orders of magnitude lower.", "collisions_per_site_and_s_at_10_Pa": [6100.0, 5600.0, 5100.0], "log10_chance_per_collision_if_the_way_in_is_free": {"rev-vdW-DF2": [-2.8, -3.5, -3.9], "r²SCAN+rVV10": [0.0, -0.2, -0.8], "optB88-vdW": [-4.1, -4.6, -4.9], "RPBE": [-23.6, -20.7, -18.6], "range": [23.6, 20.5, 17.8], "range_without_RPBE": [4.1, 4.4, 4.1]}}}, "in_rev-vdW-DF2": {"apart": {"Co(CO)3(NO)*": "Co to 1 Co and 1 Si; C to 1 Co; N to 1 Co and 1 Si; O to 1 Co and 1 Si"}, "along_the_path": {"top": {"eV_against_the_top_on_the_structures_mesh": 0.0, "parting_Co1–C4_Å": 2.5, "bonded": "Co to 3 Co and 2 Si; C to 1 Co (×2); N to 1 Co and 1 Si; O to 1 Co"}, "after": {"eV_against_the_top_on_the_structures_mesh": -0.08, "parting_Co1–C4_Å": 2.49, "bonded": "Co to 2 Co and 2 Si; C to 1 Co (×2); N to 1 Co and 1 Si; O to 1 Co"}}, "at_the_top": {"bonds_to_the_slab_Å": {"Co1–Si(s)": [2.23, 2.43], "Co1–Co(s)": [2.49, 2.73, 2.78], "C4–Co(s)": [1.78], "C6–Co(s)": [1.81], "N8–Si(s)": [1.87], "N8–Co(s)": [2.08], "O9–Co(s)": [1.92]}, "own_bonds_Å": {"Co1–C2": 1.76, "C2–O3": 1.15, "C4–O5": 1.16, "Co1–C6": 2.23, "C6–O7": 1.17, "Co1–N8": 1.93, "N8–O9": 1.34}, "bader_charge_e": -1.66, "bader_charges_e": {"Co1": 0.32, "C2": 0.97, "O3": -1.09, "C4": 0.81, "O5": -1.11, "C6": 0.78, "O7": -1.09, "N8": -0.69, "O9": -0.55}, "work_function_eV": {"the_layer_alone": 4.77, "with_it": 5.28}, "wavenumbers_cm-1": "48 59 66 74 109 131 150 163 206 228 303 333 359 380 411 423 436 457 458 466 497 520 597 971 1856 1922 2026", "to_the_nearest_spectators_Å": ["C6–H(l) 2.31", "O9–H(l) 2.36", "C6–H(l) 2.92"], "structure_Å": "Co1 0.00 0.00 1.22; C2 0.71 -0.12 2.83; O3 1.23 -0.23 3.85; C4 -2.40 -0.46 1.76; O5 -2.68 -0.44 2.89; C6 0.04 2.16 1.79; O7 -0.29 2.56 2.84; N8 -0.10 -1.92 1.05; O9 0.85 -2.71 1.56; Co(s) 0.22 -1.29 -0.90; Si(s) -0.85 0.91 -0.86; Si(s) 1.83 0.26 -0.04; Co(s) -2.43 -0.56 -0.01; Co(s) 0.70 2.39 0.12; Si(s) -1.48 -2.67 0.03; Co(s) 0.84 -3.77 -0.03; H(l) 1.77 3.35 0.80; H(l) 0.95 -5.00 1.04; H(l) -2.59 2.30 0.53"}}, "notes": ["The clean face's top is no saddle.", "Where a top lies below the reactants or the products, the barrier is only the rise to the higher of those.", "In RPBE the reactant lies above the free molecule at this structure, so barriers and rates from that state mean little there."], "doubts": ["Some of these results are doubtful; see the notes after them."], "notes_on_the_results": {"doubts": ["In rev-vdW-DF2 1 of 7 starts of Co(CO)3(NO)* didn't stay as they were. The lowest of those bonded to a spectator, or changed or pushed off one, 0.51 eV below the given state, which may be short-lived.", "On PET-MAD 11 of 56 starts of Co(CO)3(NO)* broke up, so it may split where it reaches the slab, as most of those starts put it in a ready hole in the layer. Its state is only the lowest that stayed whole.", "Co(CO)3(NO)* on the clean face has a pose 0.45 eV lower in rev-vdW-DF2 that counts as broken, though its Co–C distance is only 2.57 Å, so its energy depends on where a bond is taken to end.", "In rev-vdW-DF2 4 of 5 starts of Co(CO)3(NO)* on the clean face didn't stay as they were. The lowest of those became CoN(CO)2* + CO* + O*, 3.19 eV below the given state, which may be short-lived.", "On PET-MAD 12 of 112 starts of Co(CO)3(NO)* on the clean face broke up, so it may split as it lands. Its state is only the lowest that stayed whole."]}, "run_times": ["a search for a fragment's layers with the learned potential PET-MAD (124 atoms): 2,853 s on 16 vCPUs (AMD EPYC).", "anneals by molecular dynamics, and relaxations with a learned potential, and not DFT (111 atoms): 105 s on one shared H100.", "relaxations with a learned potential, and not DFT (111 atoms): 2 s on one shared H100.", "rev-vdW-DF2 relaxation of a slab in our DFT code, 5 runs (111 atoms): 65 to 460 s each on 16 vCPUs (AMD EPYC, Intel Xeon).", "rev-vdW-DF2 single point on a slab in our DFT code, with a search for lower electronic states, 4 runs (111 to 120 atoms): 77 to 644 s each on 16 vCPUs (AMD EPYC, Intel Xeon).", "a search for a fragment's poses with the learned potential PET-MAD (105 atoms): 2,188 s on 16 vCPUs (AMD EPYC).", "a search for a step's saddles with the learned potential PET-MAD, 2 runs (105 to 120 atoms): 1,780 to 2,798 s each on 16 vCPUs (AMD EPYC, Intel Xeon).", "a search for a fragment's poses among spectators with the learned potential PET-MAD (120 atoms): 1,571 s on 16 vCPUs (AMD EPYC).", "rev-vdW-DF2 search for a saddle and its ends in our DFT code, with the learned potential PET-MAD choosing the steps (120 atoms): 4,391 s on 16 vCPUs (Intel Xeon).", "r²SCAN+rVV10 single point on a slab in our DFT code, with a search for lower electronic states, 2 runs (111 to 120 atoms): 187 to 366 s each on 16 vCPUs (AMD EPYC, Intel Xeon).", "optB88-vdW single point on a slab in our DFT code, with a search for lower electronic states, 2 runs (111 to 120 atoms): 72 to 115 s each on 16 vCPUs (Intel Xeon).", "RPBE single point on a slab in our DFT code, with a search for lower electronic states, 2 runs (111 to 120 atoms): 53 to 70 s each on 16 vCPUs (AMD EPYC).", "rev-vdW-DF2 force constants of an adsorbate by finite differences in our DFT code, 2 runs (120 atoms): 563 to 1,072 s each on 16 vCPUs (Intel Xeon)."]}